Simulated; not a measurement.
{"material": "amorphous C₃₉B₃₀H₂₀N₁₁ at 2.471 g/cm³", "family": "covalent amorphous films", "design": {"base": "C", "second": "H", "second_percent": 20, "third": "N", "third_percent": 11, "fourth": "B", "fourth_percent": 30, "packing": 87}, "nominal_atomic_percent": {"B": 30.0, "C": 39.0, "H": 20.0, "N": 11.0}, "method": "Learned potentials (NEPs) cooled 6 melts of about 115 atoms (starting temperature 4000 K) at 35 to 560 K/ps, at the design's density. Of several coolings of each, the amorphous one of lowest energy was annealed by the learned potential PET-MAD. The amorphous ones were 6 from NEP89. r²SCAN+rVV10 then relaxed each glass's atoms at 0 K. Springs hindered gas molecules from forming while it was hot, and where there is Si they also hinder any O from bonding to C or H. The density is an input. So fast a quench leaves far more dangling bonds than a real film has, and the composition may really crystallise or unmix. VASP then calculated the cells in r²SCAN+rVV10 at one k-point, without spin. A cell counts as relaxed if no force is over 0.15 eV/Å. A learned potential proposes how the ions follow a strain or a field, and directions in which it slides are pinned. That can leave one cell's modulus a fifth too high. The moduli are Voigt's averages, an upper bound. Neighbours are counted within 0.4 Å of the sum of their covalent radii but not across four-membered rings, and their means are over the atoms other than hydrogen. The mean bond length averages each kind of bond's median, and leaves out bonds to hydrogen. The formation energy is from the elements' crystals and molecules, whose runs had their own cutoff and k-meshes, with no correction. The electrons' responses are plain r²SCAN's. The spectrum is of independent electrons on a finer mesh, with the empty bands raised by HSE06's shift. The index is at 633 nm, from ε∞ in a finite field, with that spectrum's dispersion. A defect's absorption can pull a cell's index below √ε∞.", "check_against_measurements": {"summary": "Against measurements on deposited films, at their measured densities, this method's mean error, and its root-mean-square error in a change, were: Young's modulus 15% high and 31% (9 cases, and 4 with no value); index 31% high and 76% (10 cases, and 7 with no value); dielectric constant κ 4% low and 23% (13 cases, and 1 with no value). Over amorphous materials of all sorts, they were 1% high and 2% for 50 bond lengths, and 1% high and 13% for 53 coordination numbers. The index did no better than predicting no change. No formation energy or thermal conductivity was compared.", "properties": {"Young's modulus": {"bar": "missed, with an error in a change of 31%, against a bar of 22% and 143% for predicting no change", "least_change_taken_as_resolved": "37%"}, "dielectric constant κ": {"bar": "missed, with an error in a change of 23%, against a bar of 15% and 40% for predicting no change", "least_change_taken_as_resolved": "27%"}, "mean bond length": {"bar": "missed, with an error in a change of 2.7% among films, against a bar of 2% and 22% for predicting no change", "least_change_taken_as_resolved": "4%"}, "mean coordination number": {"bar": "missed, with an error in a change of 13% (15% among films), against a bar of 10% and 69% for predicting no change", "least_change_taken_as_resolved": "17%"}}, "failed": {"refractive index": "an error in a change of 76%, against a bar of 3.5% and 18% for predicting no change"}}, "density_g_per_cm3": {"mean": 2.471, "standard_error": 0.0, "cells": 6}, "youngs_modulus_gpa": {"mean": 318.63, "standard_error": 7.066, "cells": 6}, "refractive_index": {"mean": 2.736, "standard_error": 0.142, "cells": 2}, "mean_coordination": {"mean": 3.749, "standard_error": 0.028, "cells": 6}, "mean_bond_length_angstrom": {"mean": 1.563, "standard_error": 0.004, "cells": 6}, "formation_energy_ev_per_atom": {"mean": 0.07, "standard_error": 0.011, "cells": 6}, "pressure_gpa": {"mean": 10.418, "standard_error": 0.733, "cells": 6}, "reuss_lower_bound_on_youngs_modulus_gpa": 299.685, "neighbours": {"B": {"B": {"number": 0.615, "median_distance_angstrom": 1.87}, "C": {"number": 2.014, "median_distance_angstrom": 1.584}, "H": {"number": 0.091, "median_distance_angstrom": 1.304}, "N": {"number": 1.038, "median_distance_angstrom": 1.496}}, "C": {"B": {"number": 1.552, "median_distance_angstrom": 1.584}, "C": {"number": 1.778, "median_distance_angstrom": 1.515}, "H": {"number": 0.4, "median_distance_angstrom": 1.091}, "N": {"number": 0.1, "median_distance_angstrom": 1.453}}, "H": {"B": {"number": 0.138, "median_distance_angstrom": 1.304}, "C": {"number": 0.783, "median_distance_angstrom": 1.091}, "N": {"number": 0.13, "median_distance_angstrom": 1.019}}, "N": {"B": {"number": 2.842, "median_distance_angstrom": 1.496}, "C": {"number": 0.355, "median_distance_angstrom": 1.453}, "H": {"number": 0.237, "median_distance_angstrom": 1.019}}}, "notes_on_the_results": {"remarks": ["Cell 2 gave no response to a field. Its ε∞ was very uneven or far too large, as a level in the gap can make it, and is left out.", "Cell 3 gave no ions' response. The learned potential, which proposes the ions' moves, kept sliding into other minima.", "Cell 4 gave no response to a field. The electrons didn't reach self-consistency.", "HSE06's highest filled and lowest empty levels at Γ, which may be a defect's, lie 1.03, 0.60, 1.55, 0.78 eV apart in the cells. It puts the six levels on each side of the gap 0.68 eV further apart, on average, than r²SCAN does.", "The cells' own indices are 2.601, 2.885.", "These cells' mean spectrum absorbs at the index's wavelength (α is about 100,000 cm⁻¹), so that figure is the real part."]}, "run_times": ["melt and quenches on learned NEPs in LAMMPS, and an anneal on PET-MAD-S 1.6, 6 runs (114 to 118 atoms): 7,515 to 8,901 s each on 4 vCPUs (AMD EPYC).", "r²SCAN+rVV10 relaxation in VASP, 6 runs (114 to 118 atoms): 418 to 901 s each on 16 vCPUs (AMD EPYC, Intel Xeon).", "r²SCAN response to a field in VASP, 3 runs (114 to 115 atoms): 490 to 1,019 s each on 16 vCPUs (AMD EPYC, Intel Xeon).", "r²SCAN+rVV10 force constants in VASP, 2 runs (115 atoms): 610 to 968 s each on 16 vCPUs (AMD EPYC).", "r²SCAN+rVV10 elastic constants in VASP, 6 runs (114 to 118 atoms): 535 to 1,323 s each on 16 vCPUs (AMD EPYC, Intel Xeon).", "HSE06 levels in VASP, 4 runs (114 to 115 atoms): 49 to 70 s each on 16 vCPUs (AMD EPYC).", "r²SCAN optical spectrum in VASP, 4 runs (114 to 115 atoms): 199 to 847 s each on 16 vCPUs (AMD EPYC).", "r²SCAN+rVV10 force constants in VASP, with no result: 479 s on 16 vCPUs (AMD EPYC).", "r²SCAN response to a field in VASP, with no result: 2,441 s on 16 vCPUs (AMD EPYC)."]}